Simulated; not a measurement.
{"formula": "Y3Si2O6Cl5", "space_group": "C2/m", "property": "band gap", "method": {"name": "HSE06, without phonons or spin–orbit coupling, but for the values that name the coupling", "program": "dft"}, "notes": ["Coordinates of k are in the reciprocal axes of the conventional cell."], "values": {"band_gap_eV": 6.14, "gap_type": "indirect", "valence_top_at": "Γ", "conduction_bottom_at": "zone-boundary point k = (1, 0, −0.5)", "least_direct_gap_eV": 6.19, "least_direct_gap_at": "zone-boundary point k = (0, 0, 0.5)", "band_gap_with_spin_orbit_eV": 6.13}, "structure": {"cell": {"a": 10.576, "b": 10.384, "c": 11.619, "beta": 103.26}, "sites": [["Y", "4e", 0.25, 0.25, 0], ["Y", "8j", 0.1671, 0.2487, 0.67], ["Si", "8j", 0.0364, 0.1452, 0.1444], ["O", "4g", 0, 0.1399, 0], ["O", "4i", 0.0483, 0, 0.1956], ["O", "8j", 0.0874, 0.2194, 0.8284], ["O", "8j", 0.1744, 0.2183, 0.1716], ["Cl", "4i", 0.2218, 0, 0.6656], ["Cl", "4i", 0.3131, 0, 0.003], ["Cl", "4i", 0.3773, 0, 0.3578], ["Cl", "8j", 0.1055, 0.2201, 0.4205]], "relaxed_in": "r²SCAN", "starting_structure": "a measured one from the Crystallography Open Database"}, "ground_state": {"method": "r²SCAN", "program": "dft", "energy_above_hull_meV_per_atom": 2, "band_gap_eV": 5.15, "magnetic_order": "none"}, "notes_on_the_results": {"notes": ["The gap with spin–orbit coupling is HSE06's, less the 0.01 eV that the coupling takes from the gap in r²SCAN on this structure."], "on_the_method": {"known_error": "In our tests on 19 crystals other than halides to which it gave over 6 eV, HSE06 missed the measured gap, mostly an edge of absorption, by 0.65 eV on average, and was usually too narrow."}}, "run_times": {"this_property": ["HSE06 single point with band energies (32 atoms, 12 k-points, bands at 4 k-points): 59 s on 16 vCPUs (AMD EPYC).", "r²SCAN+SOC single point with band energies (32 atoms, 18 k-points, with a search for the band edges over many further k-points): 46 s on 16 vCPUs (AMD EPYC).", "Together these used 28 vCPU-minutes.", "Of these, the runs added for a study of the band edges with spin–orbit coupling (methods run: r²SCAN+SOC) used 12 vCPU-minutes.", "A calculation may also rest on runs that weren't added for it."]}}